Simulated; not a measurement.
{"formula": "CePdAl3", "space_group": "I4mm", "property": "phonon-limited electrical resistivity", "method": {"name": "An attempt at harmonic phonons and their coupling to each spin's electrons by linear response in PBEsol, without spin–orbit coupling, and then at the Boltzmann equation with the spins held as they came out, whose result our own script scales to the converged plasma energies", "program": "dft"}, "notes": ["Magnons and disorder of the spins are left out. They add to the resistivity and mix the two spins' currents, the more so the nearer the ordering temperature is, which isn't calculated here. PBEsol treats the f electrons of Ce as ordinary band electrons, which is wrong where they are nearly localised. Spin–orbit coupling, which mixes the spins, is left out too, and may matter with Ce.", "These numbers are for spins that are held in order, which can itself make directions differ. If the real crystal orders only below 300 K, or not at all, then at 300 K its current isn't polarised, and any disordered moments may scatter more than the phonons do.", "It's in PBEsol since we don't run r²SCAN's linear response on magnets.", "The remaining notes are on the crystal's structure and ground state.", "r²SCAN leaves the 4f electron of trivalent Ce at the Fermi level, which can make an insulator a metal. A partly filled 4f shell has several states in r²SCAN, and a calculation can end in one that is up to 0.1 eV per atom above the lowest.", "r²SCAN can give a metal moments that are too large, or that the real one lacks, and can choose the wrong order."], "caution": "Some of these results are doubtful; see the notes after them.", "structure": {"cell": {"a": 4.311, "c": 10.708}, "sites": [["Ce", "2a", 0, 0, 0], ["Pd", "2a", 0, 0, 0.3574], ["Al", "2a", 0, 0, 0.5865], ["Al", "4b", 0, 0.5, 0.2415]], "relaxed_in": "r²SCAN", "starting_structure": "a calculated one from the Open Quantum Materials Database"}, "values": {"resistivity_300K_microohm_cm": null}, "ground_state": {"method": "r²SCAN", "program": "dft", "energy_above_hull_meV_per_atom": 0, "magnetic_order": "antiferromagnetic", "kind_of_order_is_decided_in_this_method": false}, "notes_on_the_results": {"notes": ["No value is given. PBEsol loses or turns 57% of its moments, so the response would be of another state than the ground state's. Either state may be the real one.", "Its moments change by 100% with the smearing and k-points of the linear response, so they are too fragile for it. The run's numbers follow all the same. They may be far off.", "The DFT code relaxed the crystal again in PBEsol, starting from the ground state's magnetic order, where its volume is 3.5% smaller. The moments within its atoms' spheres are 57% below the ground state's. Linear response gave its harmonic phonons and their coupling to each spin's electrons, on a mesh that stands for a supercell 11 Å wide.", "With the spins held as they came out, the Boltzmann equation gives a perfect crystal 30.2 μΩ cm from phonons at 300 K, as the inverse of its mean conductivity. It is 31.0 in the plane of a and b, and 28.6 along c. The mean free path, weighted by the current, is 9.29 nm.", "Carriers, in PBEsol: those of each spin have a plasma energy of 1.48 eV and 0.42 states per eV per atom, with λ = 0.12 and λ_tr = 0.12. λ_tr counts each collision by how much it turns the current.", "The two spins conduct alike along every direction, so the current isn't polarised.", "By Drude's formula, the resistivity is scaled from the plasma energies on the Fermi surface's mesh to the converged ones. On half as many points along each axis of that mesh, it differs by up to 8%. For any spin that carries much of the current, the full mesh's density of states is within 3% of the converged one. The phonons' own mesh wasn't refined. The phonons were calculated directly at none of the wavevectors that would double the magnetic cell, so an instability there could be missed.", "The remaining notes are on the crystal's structure and ground state.", "The magnetic order is undecided, since the lowest states are too close to rank with confidence."], "on_the_method": {"known_error": "It leaves out magnons and disorder of the spins, and in our tests it gave 0.24 to 0.79 times the measured resistivities of seven magnets that are ordered at 300 K, and Fe's current a polarisation of 21%, against 77% measured in a film (arXiv:2412.20531), but no crystal in those tests has f electrons among its bands. Those runs had passed the checks that this one failed."}}, "run_times": {"this_property": ["PBEsol single point (10 atoms, 60 k-points, spin-polarised): 16 s on 4 vCPUs (Intel Xeon).", "PBEsol single point (10 atoms, 480 k-points, spin-polarised): 11 s on 16 vCPUs (AMD EPYC).", "PBEsol relaxation (10 atoms, 240 k-points, spin-polarised, 5 steps): 13 s on 16 vCPUs (AMD EPYC).", "PBEsol DFPT electron–phonon coupling with its ground state and Boltzmann resistivity (10 atoms, 243 k-points, 9-point q-mesh, 4,608-point fine k- and q-mesh, spin-polarised): 2.8 h on 60 vCPUs (Intel Xeon).", "Together these used 170 vCPU-hours."]}}